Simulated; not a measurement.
{"material": "amorphous SiO₂/largely crystalline HfO₂ with an oxide layer of 75% Te and 25% Zr", "family": "dipole layers between amorphous silica and largely crystalline hafnia", "design": {"dopant": "Te", "codopant": "Zr", "share": 25}, "added_cations_1e14_per_cm2": {"Te": 5.44, "Zr": 1.81}, "method": "Learned potentials made this structure. NEP89 quenched the two films, and PET-MAD relaxed them, and then, with every mass set to 25 u, melted the middle of the stack at 5000 K, held it at 3200 K for 4.5 ps, cooled it to 1400 K in 9 ps and then to 100 K, and relaxed it. r²SCAN at 500 eV (PAW, Γ point, dipole correction) then relaxed it for up to 12 steps, towards 0.12 eV/Å. Atoms tagged 0 stayed where the potentials put them, and those tagged 2 moved as one body. The undoped stacks' and crystalline oxides' values were calculated beforehand in the DFT code, with the same PAW files. A threshold shift is the vacuum step of a blank, which is the same stack with a layer of HfO₂, less this stack's.", "check_against_measurements": "This method missed its check: for six elements, differences between mean shifts were 0.32 V off, where 0.25 was allowed and predicting no change gives 0.44. That supports a large change's direction, and not its size. The other quantities are unchecked. No measured shift was compared for Te. No measured shift was compared for Zr.", "limits": "There is no silicon channel, gate metal or fixed charge, and the layer was put at the interface by hand. The potentials have no explicit long-range electrostatics. PET-MAD's energies favour large dipoles more than r²SCAN's do, so it probably exaggerates differences between layers. The slab's free faces can set its gap. The melt's height is fixed by an assumed volume for each oxide, which the added thickness mostly repeats.", "note": "This is one small glass. Its step scatters from glass to glass by 0.6 to 1.2 V, depending on the layer, so only the mean of many is a prediction. A state's shares are as the DFT code divides it among the atoms, and another division would give other shares.", "zero_of_the_shifts": "The blank only adds HfO₂ to HfO₂, which should shift nothing, yet its vacuum step lies 0.26 ± 0.05 V from that of the stack with no layer, for an unknown cause. So the zero of these shifts is unsure by about that much, and those from the blank were mostly more negative than the measured ones.", "threshold_shift_of_all_cells_V": {"mean": -0.697, "standard_error": 0.067, "cells": 126, "mean_from_the_stack_with_no_layer": -0.439}, "r2SCAN": {"vacuum_step_hafnia_less_silica_eV": -0.977, "slab_gap_eV": 3.357, "highest_filled_state_shares": {"Si": 0.01, "O": 0.77, "Hf": 0.03, "Te": 0.18, "Zr": 0.0}, "lowest_empty_state_shares": {"Si": 0.01, "O": 0.41, "Hf": 0.01, "Te": 0.54, "Zr": 0.02}, "threshold_shift_V": -1.115, "largest_force_left_eV_per_angstrom": 0.1, "dopants": {"Te": {"effective_coordination_number": 3.5, "oxygen_bond_angstrom": 1.933, "share_of_its_oxygens_on_Si": 0.28, "share_of_its_oxygens_on_Hf": 0.33}, "Zr": {"effective_coordination_number": 5.85, "oxygen_bond_angstrom": 2.116, "share_of_its_oxygens_on_Si": 0.08, "share_of_its_oxygens_on_Hf": 0.69}}, "Si_O_Si_bridges": 44, "oxygens_on_one_Si": 8, "O_O_bonds": 0}, "structure_from_the_learned_potentials": {"cell_angstrom": [10.5, 10.5, 30.0], "elements": "Si O Si Si Si O O O O Si O O Si O O O O O Si O O Si O O Si Si O Si O Si O O O O Si O O Si O Si O O O Si Si O Si Si Si O Si O O O Si O O O O O O O O Si O O O O O Si O O O Hf Hf Hf Hf Hf Hf O Hf O Hf O O O O O Hf Hf O O O O Hf O O O Hf O O O O O Hf O O O O Hf Hf Hf Hf O O O O O O O O Hf O Hf O O O Hf O O O O Hf O O O O Hf O Hf O O Hf O O Te Te O O Te O Te Te Zr O O O O O O Te O O O Zr O O O", "tags": "111101100011101111100011001001100010010001111001001111000110010000110111121221211111212122211222211112121211212212112211112112211122112222221222111111111111111111111111", "positions_angstrom": [[7.495, 9.124, 12.092], [8.389, 8.28, 13.125], [8.634, 8.233, 14.762], [2.298, 7.287, 9.569], [8.864, 7.868, 6.435], [10.12, 2.041, 11.973], [1.833, 6.016, 10.524], [5.533, 2.681, 6.772], [7.373, 4.471, 6.132], [2.384, 2.802, 8.988], [4.455, 7.22, 11.61], [9.169, 3.812, 10.335], [5.151, 5.732, 11.642], [10.433, 10.126, 8.663], [4.516, 9.808, 10.425], [8.881, 1.099, 9.931], [7.538, 8.495, 10.556], [3.068, 1.518, 9.707], [8.404, 7.548, 9.539], [9.747, 3.645, 5.483], [7.304, 3.575, 8.576], [9.928, 2.061, 5.864], [6.486, 5.924, 12.564], [9.923, 7.797, 10.06], [4.35, 5.27, 8.892], [6.373, 3.944, 7.283], [1.968, 8.541, 10.584], [0.784, 9.171, 7.651], [3.167, 4.187, 8.773], [1.272, 5.928, 12.066], [0.37, 4.584, 12.095], [6.188, 0.344, 5.754], [8.029, 0.079, 7.599], [1.421, 7.861, 8.336], [0.009, 3.366, 11.085], [2.064, 2.247, 7.524], [4.922, 0.519, 8.106], [5.209, 2.808, 11.969], [10.311, 8.581, 6.514], [8.949, 4.845, 6.265], [3.718, 6.763, 8.972], [10.45, 9.954, 11.552], [8.875, 6.625, 15.07], [8.484, 4.562, 9.116], [4.51, 0.777, 9.7], [1.906, 10.106, 6.968], [2.13, 1.106, 6.391], [9.394, 0.688, 11.418], [5.07, 1.144, 6.606], [5.334, 5.141, 7.624], [4.537, 8.88, 11.788], [7.368, 8.956, 15.469], [5.332, 1.911, 10.588], [8.012, 5.989, 9.728], [7.746, 10.481, 5.993], [3.649, 1.097, 5.808], [9.071, 6.394, 5.76], [5.397, 5.256, 10.118], [6.804, 3.137, 12.259], [9.815, 1.931, 7.492], [0.899, 1.515, 5.393], [4.449, 4.306, 12.122], [9.45, 4.824, 7.822], [9.256, 0.728, 8.431], [8.181, 7.773, 7.92], [7.981, 8.925, 5.553], [2.378, 5.768, 13.26], [4.431, 1.976, 13.11], [8.751, 1.072, 5.276], [0.427, 8.472, 11.162], [5.947, 9.179, 12.521], [1.118, 3.098, 9.954], [5.07, 9.141, 20.52], [7.006, 9.108, 24.295], [3.548, 4.88, 20.471], [8.756, 6.524, 23.196], [5.254, 1.272, 23.193], [0.042, 4.767, 20.58], [5.254, 6.521, 23.197], [1.103, 7.761, 17.416], [5.137, 2.294, 18.072], [8.804, 10.498, 17.464], [10.439, 9.505, 17.191], [0.63, 0.597, 18.687], [1.753, 10.403, 24.664], [3.567, 3.662, 18.665], [0.009, 5.115, 22.717], [1.625, 6.249, 21.032], [0.005, 9.11, 24.296], [1.754, 6.522, 23.2], [0.002, 10.364, 22.712], [1.786, 1.127, 21.026], [8.973, 7.774, 17.491], [3.503, 10.359, 22.709], [0.005, 3.858, 24.298], [7.006, 2.385, 22.906], [1.752, 2.708, 24.721], [5.236, 6.281, 21.082], [8.669, 7.342, 19.426], [6.908, 6.268, 19.14], [10.222, 8.642, 19.764], [8.756, 7.959, 24.723], [2.153, 9.137, 20.216], [5.254, 10.4, 24.666], [6.862, 10.486, 20.577], [0.006, 7.641, 22.906], [10.007, 8.979, 15.256], [1.784, 0.695, 13.844], [8.753, 10.401, 24.67], [5.318, 7.586, 19.299], [8.756, 1.273, 23.195], [3.505, 9.108, 24.294], [0.157, 10.446, 20.495], [1.755, 7.962, 24.724], [7.364, 8.865, 19.455], [1.757, 3.169, 14.148], [7.007, 10.358, 22.71], [3.504, 7.634, 22.908], [5.245, 1.094, 21.179], [1.7, 2.662, 16.782], [3.344, 9.335, 12.758], [6.961, 9.764, 17.256], [0.004, 2.392, 22.903], [3.587, 0.022, 20.588], [6.471, 0.892, 18.916], [7.006, 7.635, 22.906], [8.752, 5.15, 24.667], [1.619, 7.452, 19.346], [8.798, 0.731, 20.946], [6.549, 4.055, 14.856], [5.255, 2.708, 24.72], [3.501, 5.107, 22.714], [6.749, 4.813, 20.579], [1.843, 3.76, 20.585], [7.002, 5.109, 22.712], [3.504, 2.385, 22.906], [5.253, 5.15, 24.67], [3.504, 3.857, 24.297], [8.756, 2.709, 24.723], [1.752, 1.274, 23.192], [5.387, 8.542, 17.635], [5.255, 7.96, 24.72], [7.005, 3.856, 24.295], [1.755, 5.151, 24.676], [1.468, 0.059, 16.227], [2.599, 4.688, 14.859], [2.649, 9.647, 14.546], [0.055, 3.332, 19.0], [6.101, 0.976, 16.64], [8.617, 3.084, 18.384], [4.459, 2.684, 16.052], [5.428, 1.569, 14.856], [7.544, 4.522, 13.418], [10.028, 6.217, 16.694], [3.486, 6.587, 19.141], [8.95, 4.579, 17.247], [8.052, 0.168, 12.153], [8.818, 6.219, 21.111], [1.104, 5.399, 15.702], [4.211, 0.015, 15.161], [0.892, 1.746, 15.323], [8.573, 3.833, 20.228], [3.61, 1.081, 18.86], [10.444, 6.068, 19.01], [1.897, 2.392, 18.88], [0.519, 7.348, 12.358], [6.656, 3.614, 18.565], [5.146, 3.752, 20.747]]}, "structure_after_r2SCAN": {"cell_angstrom": [10.5, 10.5, 30.0], "elements": "Si O Si Si Si O O O O Si O O Si O O O O O Si O O Si O O Si Si O Si O Si O O O O Si O O Si O Si O O O Si Si O Si Si Si O Si O O O Si O O O O O O O O Si O O O O O Si O O O Hf Hf Hf Hf Hf Hf O Hf O Hf O O O O O Hf Hf O O O O Hf O O O Hf O O O O O Hf O O O O Hf Hf Hf Hf O O O O O O O O Hf O Hf O O O Hf O O O O Hf O O O O Hf O Hf O O Hf O O Te Te O O Te O Te Te Zr O O O O O O Te O O O Zr O O O", "tags": "111101100011101111100011001001100010010001111001001111000110010000110111121221211111212122211222211112121211212212112211112112211122112222221222111111111111111111111111", "positions_angstrom": [[7.511, 9.08, 12.064], [8.423, 8.17, 13.021], [8.678, 8.025, 14.653], [2.292, 7.271, 9.564], [8.864, 7.868, 6.435], [10.11, 2.025, 11.976], [1.825, 5.999, 10.509], [5.533, 2.681, 6.772], [7.373, 4.471, 6.132], [2.384, 2.802, 8.988], [4.473, 7.183, 11.59], [9.179, 3.796, 10.32], [5.161, 5.691, 11.647], [10.433, 10.126, 8.663], [4.526, 9.78, 10.399], [8.881, 1.084, 9.935], [7.528, 8.507, 10.511], [3.07, 1.511, 9.699], [8.405, 7.54, 9.533], [9.747, 3.645, 5.483], [7.304, 3.575, 8.576], [9.928, 2.061, 5.864], [6.477, 5.88, 12.588], [9.922, 7.781, 10.066], [4.35, 5.27, 8.892], [6.373, 3.944, 7.283], [1.967, 8.522, 10.576], [0.784, 9.171, 7.651], [3.167, 4.187, 8.773], [1.277, 5.901, 12.055], [0.358, 4.57, 12.086], [6.188, 0.344, 5.754], [8.029, 0.079, 7.599], [1.421, 7.861, 8.336], [0.007, 3.346, 11.085], [2.064, 2.247, 7.524], [4.922, 0.519, 8.106], [5.238, 2.773, 11.951], [10.311, 8.581, 6.514], [8.949, 4.845, 6.265], [3.718, 6.763, 8.972], [10.465, 9.94, 11.546], [8.942, 6.408, 14.912], [8.486, 4.558, 9.117], [4.506, 0.758, 9.695], [1.906, 10.106, 6.968], [2.13, 1.106, 6.391], [9.399, 0.665, 11.42], [5.07, 1.144, 6.606], [5.334, 5.141, 7.624], [4.564, 8.838, 11.753], [7.39, 8.695, 15.367], [5.34, 1.882, 10.568], [8.012, 5.982, 9.731], [7.746, 10.481, 5.993], [3.649, 1.097, 5.808], [9.071, 6.394, 5.76], [5.396, 5.232, 10.115], [6.83, 3.126, 12.188], [9.815, 1.931, 7.492], [0.899, 1.515, 5.393], [4.456, 4.257, 12.109], [9.45, 4.824, 7.822], [9.256, 0.728, 8.431], [8.181, 7.773, 7.92], [7.981, 8.925, 5.553], [2.398, 5.692, 13.228], [4.498, 1.93, 13.11], [8.751, 1.072, 5.276], [0.432, 8.451, 11.166], [5.965, 9.143, 12.5], [1.12, 3.082, 9.958], [5.075, 8.776, 20.378], [7.025, 8.71, 24.172], [3.58, 4.539, 20.35], [8.775, 6.126, 23.073], [5.272, 0.875, 23.071], [0.07, 4.43, 20.447], [5.272, 6.124, 23.074], [1.113, 7.491, 17.315], [5.17, 1.987, 17.996], [8.812, 10.149, 17.415], [10.481, 9.238, 17.106], [0.648, 0.284, 18.587], [1.771, 10.005, 24.542], [3.602, 3.34, 18.573], [0.028, 4.718, 22.594], [1.639, 5.894, 20.9], [0.024, 8.713, 24.173], [1.772, 6.125, 23.078], [0.02, 9.967, 22.589], [1.814, 0.782, 20.902], [8.995, 7.446, 17.366], [3.521, 9.962, 22.587], [0.024, 3.461, 24.175], [7.024, 1.988, 22.783], [1.771, 2.311, 24.598], [5.261, 5.915, 20.945], [8.688, 7.004, 19.292], [6.936, 5.92, 19.004], [10.228, 8.308, 19.64], [8.775, 7.562, 24.6], [2.146, 8.797, 20.116], [5.272, 10.003, 24.543], [6.876, 10.121, 20.464], [0.024, 7.243, 22.783], [10.032, 8.781, 15.161], [1.917, 0.576, 13.828], [8.771, 10.004, 24.547], [5.348, 7.231, 19.153], [8.774, 0.875, 23.072], [3.524, 8.711, 24.171], [0.183, 10.093, 20.388], [1.773, 7.565, 24.601], [7.371, 8.51, 19.336], [1.701, 3.056, 14.076], [7.025, 9.961, 22.587], [3.522, 7.237, 22.785], [5.26, 0.722, 21.06], [1.796, 2.396, 16.688], [3.358, 9.279, 12.705], [6.958, 9.485, 17.159], [0.023, 1.995, 22.78], [3.609, -0.337, 20.469], [6.455, 0.528, 18.809], [7.024, 7.238, 22.784], [8.77, 4.753, 24.544], [1.634, 7.116, 19.23], [8.813, 0.354, 20.832], [6.585, 3.95, 14.788], [5.273, 2.311, 24.597], [3.52, 4.71, 22.591], [6.783, 4.463, 20.449], [1.872, 3.412, 20.477], [7.021, 4.712, 22.589], [3.522, 1.988, 22.784], [5.271, 4.752, 24.547], [3.522, 3.459, 24.174], [8.775, 2.312, 24.6], [1.77, 0.877, 23.069], [5.408, 8.214, 17.502], [5.274, 7.562, 24.598], [7.024, 3.459, 24.172], [1.773, 4.754, 24.554], [1.5, -0.163, 16.134], [2.666, 4.506, 14.742], [2.754, 9.508, 14.518], [0.09, 3.022, 18.857], [6.224, 0.764, 16.524], [8.668, 2.772, 18.236], [4.551, 2.461, 15.994], [5.538, 1.414, 14.777], [7.573, 4.472, 13.376], [10.062, 5.927, 16.578], [3.504, 6.262, 19.017], [8.994, 4.269, 17.102], [8.072, 0.121, 12.166], [8.838, 5.863, 20.974], [1.244, 5.204, 15.684], [4.334, -0.143, 15.076], [0.945, 1.55, 15.249], [8.616, 3.479, 20.09], [3.632, 0.752, 18.747], [10.47, 5.74, 18.87], [1.936, 2.065, 18.806], [0.55, 7.33, 12.362], [6.718, 3.277, 18.454], [5.183, 3.396, 20.615]]}, "run_times": ["melt and quench of 2 cells with the learned potential PET-MAD, 64 runs (168 atoms): 2,189 to 7,628 s each on 4 vCPUs (AMD EPYC, Intel Xeon).", "r²SCAN relaxation, 128 runs (168 atoms): 124 to 956 s each on 16 vCPUs (AMD EPYC, Intel Xeon).", "HSE06 single point, 3 runs (168 atoms): 392 to 545 s each on 16 vCPUs (AMD EPYC)."]}